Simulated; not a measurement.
{"material": "amorphous Al₂Mg₂O₅ on Ga₂AsP", "family": "amorphous insulators on silicon, germanium and other cubic channels", "design": {"channel": "Ga2AsP", "host": "Al", "guest": "Mg", "share": 0.5, "nitrogen": 0}, "what": "one periodic stack of amorphous Al₂Mg₂O₅ and Ga₂AsP(001), with two interfaces", "formula": "Al34Ga48Mg34As20O97P20", "method": "A stack is periodic, with two abrupt interfaces on Ga₂AsP(001), and has no native oxide, interlayer, hydrogen or fixed charge. Both of the channel's faces end in Ga. The insulator has just enough extra anions to take the electrons of the faces' cut bonds. The channel is an unstrained, ordered cell of eight atoms, and not a random alloy. The insulator was melted and quenched between the faces by the learned potential PET-MAD, with every mass set to 25 u, under restraints that keep the channel whole, its back bonds free of anions, the anions apart and the film unpolarised. Then r²SCAN relaxed it for up to about eight steps at one k-point, with the channel's inner planes held, and lined up the two sides by the potentials at their atoms. The insulator's edges are medians over 6 cells of the glass alone, which PET-MAD quenched and r²SCAN relaxed. They are from PBE0 with 1/ε∞ of exact exchange, in one snapshot of PET-MAD's zero-point and 300 K vibrations. The channel's edges are HSE06's at r²SCAN's lattice, with the valence edge raised as spin–orbit coupling raises r²SCAN's. The code is our DFT code, but for the channel's lattice and spin–orbit shift and the glass's ε∞, which are VASP's.", "check_against_measurements": {"summary": "This method failed its check, against internal photoemission from one group on 12 channels and photoemission from seven groups on silicon. Between channels, a change in the insulator's conduction edge over the channel's valence edge was 0.68 eV off (root mean square), where 0.5 was allowed and predicting no change gives 0.70. A change of insulator was 0.69 eV off for electrons, against 0.64, and 0.87 for holes, against 0.92. Without silica, both were about twice as far off as predicting no change. Against internal photoemission, the conduction edges of insulators other than silica lay 0.5 eV too low on silicon, on average, and 0.5 eV too high on germanium. Barriers for holes were 0.7 eV too high on average, and Al₂O₃'s and HfO₂'s on silicon 0.9 to 2.3 eV too high. Nine of the alloy channels weren't compared, SiGe among them. The channel's gap, which the barrier for electrons subtracts, is unchecked, as are the density, the permittivity and the bonds.", "properties": {}}, "caveats": ["The potential feels no long-range field, and it sets where the ions near the interface end up, and so the interface's dipole. Melting eight pairs again in r²SCAN moved their mean barriers by up to 0.7 eV, and the standard errors leave that out.", "A stack has a gap if r²SCAN gives it over 0.3 eV at its one k-point. The others are averaged in, and the mean is unsound if they are the majority.", "By our own rule, a cell is partly crystallised if its cations' strongest Bragg peak is over half a perfect crystal's. Glassy ones have 0.15 to 0.4 of it, and some lie between.", "The hybrid's gaps of these glasses can miss those of real films by about 2 eV either way. Silica's is 9.9 eV against a measured 8.9 (Afanas'ev and Stesmans, 2000)."], "this_stack": {"electron_barrier_ev": 1.885, "hole_barrier_ev": 2.895, "r2scan_gap_at_one_k_point_ev": 2.112}, "mean_of_all_stacks": {"electron_barrier_ev": 1.411, "hole_barrier_ev": 3.367, "percent_with_a_gap": 100.0}, "partly_crystallised": false, "strongest_bragg_peak_of_the_cations": 0.158, "mean_atom_of_the_channel_faces": {"bonds_to_insulator_anions": 2.0, "bonds_to_insulator_cations": 0.5, "bonds_along_the_face": 0.0, "share_with_under_four_bonds": 0.0}, "largest_force_left_ev_angstrom": 0.051, "quench_ps": 13.8, "structure_from_learned_potential": {"lattice_angstrom": [[11.115, 0.0, 0.0], [0.0, 11.115, 0.0], [0.0, 0.0, 31.888]], "sites_fractional": [["Ga", 0.98, 0.9695, 0.4424], ["Ga", 0.2373, 0.2725, 0.443], ["Ga", 0.0362, 0.5209, 0.4249], ["Ga", 0.2334, 0.747, 0.4345], ["Ga", 0.5328, 0.0255, 0.4388], ["Ga", 0.7366, 0.2441, 0.4387], ["Ga", 0.5515, 0.5432, 0.4344], ["Ga", 0.7612, 0.7702, 0.4291], ["P", 0.1371, 0.3742, 0.3869], ["As", 0.3719, 0.1331, 0.4006], ["P", 0.1216, 0.8814, 0.394], ["As", 0.3887, 0.6382, 0.3948], ["P", 0.6341, 0.3826, 0.3939], ["As", 0.8808, 0.1255, 0.3974], ["P", 0.6324, 0.8933, 0.3905], ["As", 0.8817, 0.6305, 0.3896], ["Ga", 0.0073, 0.2494, 0.3487], ["Ga", 0.2498, 0.0082, 0.3513], ["Ga", 0.0088, 0.7554, 0.3472], ["Ga", 0.2593, 0.5077, 0.3486], ["Ga", 0.5021, 0.2541, 0.3517], ["Ga", 0.755, 0.0097, 0.3478], ["Ga", 0.5114, 0.7589, 0.3487], ["Ga", 0.7505, 0.5027, 0.3478], ["P", 0.125, 0.125, 0.305], ["As", 0.375, 0.375, 0.305], ["P", 0.125, 0.625, 0.305], ["As", 0.375, 0.875, 0.305], ["P", 0.625, 0.125, 0.305], ["As", 0.875, 0.375, 0.305], ["P", 0.625, 0.625, 0.305], ["As", 0.875, 0.875, 0.305], ["Ga", 0.0044, 0.0, 0.2614], ["Ga", 0.2456, 0.25, 0.2614], ["Ga", 0.0044, 0.5, 0.2614], ["Ga", 0.2456, 0.75, 0.2614], ["Ga", 0.5044, 0.0, 0.2614], ["Ga", 0.7456, 0.25, 0.2614], ["Ga", 0.5044, 0.5, 0.2614], ["Ga", 0.7456, 0.75, 0.2614], ["P", 0.125, 0.375, 0.2179], ["As", 0.375, 0.125, 0.2179], ["P", 0.125, 0.875, 0.2179], ["As", 0.375, 0.625, 0.2179], ["P", 0.625, 0.375, 0.2179], ["As", 0.875, 0.125, 0.2179], ["P", 0.625, 0.875, 0.2179], ["As", 0.875, 0.625, 0.2179], ["Ga", 0.0044, 0.25, 0.1743], ["Ga", 0.2456, 0.0, 0.1743], ["Ga", 0.0044, 0.75, 0.1743], ["Ga", 0.2456, 0.5, 0.1743], ["Ga", 0.5044, 0.25, 0.1743], ["Ga", 0.7456, 0.0, 0.1743], ["Ga", 0.5044, 0.75, 0.1743], ["Ga", 0.7456, 0.5, 0.1743], ["P", 0.125, 0.125, 0.1307], ["As", 0.375, 0.375, 0.1307], ["P", 0.125, 0.625, 0.1307], ["As", 0.375, 0.875, 0.1307], ["P", 0.625, 0.125, 0.1307], ["As", 0.875, 0.375, 0.1307], ["P", 0.625, 0.625, 0.1307], ["As", 0.875, 0.875, 0.1307], ["Ga", 0.9957, 0.0092, 0.0872], ["Ga", 0.2494, 0.2515, 0.0837], ["Ga", 0.0051, 0.4998, 0.0874], ["Ga", 0.2477, 0.7505, 0.0878], ["Ga", 0.4959, 0.0055, 0.0844], ["Ga", 0.751, 0.2426, 0.0875], ["Ga", 0.5008, 0.5011, 0.0876], ["Ga", 0.7424, 0.7555, 0.0877], ["P", 0.123, 0.3846, 0.0391], ["As", 0.3773, 0.1349, 0.0349], ["P", 0.1329, 0.8919, 0.0495], ["As", 0.3692, 0.6221, 0.042], ["P", 0.6339, 0.3774, 0.0484], ["As", 0.8623, 0.1178, 0.0375], ["P", 0.6156, 0.8698, 0.0416], ["As", 0.8835, 0.6387, 0.0458], ["Ga", 0.0167, 0.236, 0.0012], ["Ga", 0.2273, 0.0065, 0.996], ["Ga", 0.0152, 0.7756, 0.008], ["Ga", 0.2133, 0.5398, 0.9952], ["Ga", 0.5367, 0.2613, 0.9977], ["Ga", 0.6948, 0.0082, 0.9926], ["Ga", 0.5201, 0.7198, 0.9989], ["Ga", 0.7489, 0.5132, 0.0093], ["O", 0.2958, 0.9834, 0.6186], ["O", 0.1154, 0.9469, 0.8231], ["O", 0.8795, 0.8669, 0.6882], ["Al", 0.4571, 0.5257, 0.682], ["O", 0.5437, 0.0475, 0.5634], ["Al", 0.3469, 0.9213, 0.5066], ["O", 0.1016, 0.3575, 0.7038], ["Mg", 0.2858, 0.7353, 0.9399], ["O", 0.465, 0.7699, 0.9477], ["Al", 0.5363, 0.7299, 0.7416], ["Al", 0.8801, 0.8992, 0.5198], ["O", 0.3087, 0.496, 0.6662], ["O", 0.4701, 0.0091, 0.9095], ["Al", 0.1453, 0.0393, 0.6214], ["O", 0.0094, 0.9943, 0.5035], ["Al", 0.0328, 0.8171, 0.6786], ["O", 0.1675, 0.5707, 0.738], ["O", 0.7336, 0.4254, 0.5966], ["O", 0.1218, 0.1373, 0.5752], ["O", 0.8128, 0.5607, 0.521], ["O", 0.5512, 0.5003, 0.4914], ["Mg", 0.264, 0.3275, 0.656], ["O", 0.3348, 0.5384, 0.5395], ["O", 0.523, 0.4349, 0.7234], ["O", 0.9838, 0.324, 0.5434], ["O", 0.6614, 0.6326, 0.7418], ["O", 0.9892, 0.1783, 0.857], ["O", 0.4515, 0.2238, 0.8575], ["O", 0.1153, 0.8136, 0.7256], ["Al", 0.5508, 0.8717, 0.9164], ["Mg", 0.3096, 0.3155, 0.8428], ["O", 0.6465, 0.272, 0.6618], ["Mg", 0.0227, 0.7195, 0.9237], ["Mg", 0.2616, 0.7046, 0.5402], ["O", 0.0969, 0.6251, 0.541], ["Al", 0.8419, 0.8919, 0.9222], ["Al", 0.6228, 0.4788, 0.9397], ["O", 0.0269, 0.44, 0.474], ["O", 0.4147, 0.6535, 0.715], ["O", 0.5109, 0.5228, 0.6288], ["Mg", 0.8837, 0.5133, 0.7832], ["O", 0.7508, 0.6775, 0.6334], ["O", 0.0259, 0.7295, 0.8171], ["Al", 0.6653, 0.6111, 0.5096], ["O", 0.9389, 0.556, 0.5958], ["O", 0.6934, 0.904, 0.9423], ["Mg", 0.1061, 0.595, 0.6056], ["O", 0.1606, 0.152, 0.6618], ["O", 0.1295, 0.6845, 0.9787], ["Mg", 0.3385, 0.5209, 0.6026], ["O", 0.7647, 0.3988, 0.7606], ["O", 0.2317, 0.7211, 0.7949], ["O", 0.4938, 0.806, 0.6301], ["Mg", 0.5428, 0.1883, 0.9104], ["Mg", 0.6052, 0.6376, 0.8378], ["O", 0.6197, 0.1495, 0.4646], ["Mg", 0.1247, 0.9626, 0.7602], ["Al", 0.9128, 0.4064, 0.925], ["O", 0.6594, 0.6662, 0.4566], ["Mg", 0.0302, 0.3477, 0.8416], ["Al", 0.8221, 0.0009, 0.7806], ["Mg", 0.5845, 0.1432, 0.825], ["O", 0.7336, 0.0455, 0.7364], ["O", 0.4214, 0.244, 0.6211], ["O", 0.4946, 0.0575, 0.6828], ["Al", 0.0755, 0.299, 0.5858], ["O", 0.4817, 0.7239, 0.7947], ["O", 0.5962, 0.8559, 0.7199], ["O", 0.109, 0.1112, 0.9795], ["O", 0.8878, 0.1776, 0.6888], ["Al", 0.4229, 0.4264, 0.5143], ["O", 0.7663, 0.0766, 0.8228], ["Al", 0.1242, 0.0942, 0.8426], ["Al", 0.1547, 0.4162, 0.7535], ["O", 0.569, 0.801, 0.8673], ["Mg", 0.7984, 0.271, 0.6249], ["Mg", 0.5714, 0.8777, 0.5362], ["O", 0.0015, 0.5424, 0.9176], ["O", 0.9821, 0.2826, 0.9458], ["O", 0.4982, 0.3187, 0.5442], ["Al", 0.3135, 0.9821, 0.902], ["Mg", 0.592, 0.6741, 0.6076], ["Mg", 0.3385, 0.6016, 0.7736], ["Mg", 0.9942, 0.5325, 0.6973], ["O", 0.2829, 0.0578, 0.5214], ["O", 0.8218, 0.2927, 0.4851], ["O", 0.1685, 0.7028, 0.8883], ["Al", 0.936, 0.6339, 0.5477], ["O", 0.6952, 0.2239, 0.8765], ["Mg", 0.5683, 0.3589, 0.6024], ["Mg", 0.2371, 0.6487, 0.6869], ["Mg", 0.8134, 0.3862, 0.5434], ["O", 0.5333, 0.3501, 0.9475], ["O", 0.5004, 0.2, 0.77], ["Mg", 0.8254, 0.5837, 0.883], ["Al", 0.5039, 0.2072, 0.667], ["O", 0.3097, 0.4042, 0.7731], ["Al", 0.4622, 0.8528, 0.8293], ["Al", 0.8306, 0.1386, 0.8677], ["Al", 0.8645, 0.0266, 0.7055], ["O", 0.3049, 0.3776, 0.4802], ["O", 0.7836, 0.4502, 0.9549], ["O", 0.0316, 0.4171, 0.7869], ["O", 0.612, 0.7082, 0.5471], ["Al", 0.8125, 0.5323, 0.628], ["O", 0.2787, 0.0251, 0.7455], ["Mg", 0.683, 0.389, 0.8521], ["O", 0.7935, 0.6208, 0.8248], ["O", 0.2685, 0.5397, 0.9408], ["Mg", 0.8368, 0.8282, 0.6196], ["O", 0.8719, 0.7723, 0.8848], ["O", 0.1069, 0.2028, 0.4788], ["Al", 0.0286, 0.241, 0.6757], ["Mg", 0.7943, 0.7537, 0.7328], ["O", 0.2534, 0.8108, 0.4866], ["O", 0.0681, 0.6659, 0.6619], ["O", 0.9386, 0.6407, 0.7436], ["O", 0.575, 0.477, 0.8107], ["O", 0.8813, 0.0374, 0.9078], ["O", 0.8656, 0.8557, 0.465], ["O", 0.2679, 0.6963, 0.6081], ["O", 0.4876, 0.9318, 0.483], ["Mg", 0.3866, 0.1121, 0.5795], ["O", 0.376, 0.2577, 0.6994], ["Al", 0.3565, 0.8339, 0.6071], ["O", 0.2605, 0.9128, 0.9493], ["Al", 0.6358, 0.4862, 0.7606], ["O", 0.1554, 0.6114, 0.4494], ["Al", 0.088, 0.6946, 0.7648], ["O", 0.3824, 0.841, 0.5525], ["O", 0.1925, 0.0802, 0.8923], ["Al", 0.1618, 0.5378, 0.8994], ["O", 0.8097, 0.8461, 0.7884], ["Mg", 0.3136, 0.0803, 0.6919], ["Mg", 0.041, 0.1241, 0.9223], ["O", 0.7283, 0.969, 0.6266], ["O", 0.6511, 0.5341, 0.89], ["O", 0.0529, 0.9219, 0.6369], ["O", 0.9423, 0.8361, 0.9603], ["O", 0.1802, 0.4201, 0.8652], ["O", 0.8509, 0.4509, 0.6738], ["O", 0.3219, 0.8721, 0.8592], ["Mg", 0.1745, 0.5058, 0.5013], ["Mg", 0.5573, 0.0217, 0.7426], ["O", 0.6148, 0.1357, 0.9709], ["O", 0.4975, 0.9877, 0.8037], ["O", 0.1863, 0.4032, 0.6019], ["O", 0.7457, 0.961, 0.5368], ["Al", 0.4275, 0.3215, 0.7468], ["Al", 0.6973, 0.0466, 0.5807], ["Mg", 0.5881, 0.9178, 0.6623], ["Al", 0.8748, 0.7577, 0.8268], ["Mg", 0.3553, 0.1, 0.7929], ["Al", 0.1298, 0.0937, 0.5202], ["O", 0.7316, 0.1989, 0.5724], ["O", 0.213, 0.1922, 0.814], ["O", 0.9759, 0.2791, 0.6261], ["O", 0.9589, 0.0231, 0.7516], ["Al", 0.9802, 0.302, 0.4897], ["O", 0.9075, 0.7894, 0.5577], ["Mg", 0.7715, 0.3171, 0.7072], ["O", 0.87, 0.4061, 0.871], ["Al", 0.1752, 0.798, 0.8387], ["Mg", 0.6027, 0.1873, 0.5254], ["O", 0.6181, 0.5903, 0.9809]]}, "structure_after_r2scan": {"lattice_angstrom": [[11.115, 0.0, 0.0], [0.0, 11.115, 0.0], [0.0, 0.0, 31.888]], "sites_fractional": [["Ga", 0.974, 0.9613, 0.4423], ["Ga", 0.2298, 0.2634, 0.443], ["Ga", 0.0312, 0.5123, 0.4252], ["Ga", 0.2261, 0.7386, 0.4348], ["Ga", 0.5247, 0.0156, 0.4388], ["Ga", 0.7291, 0.235, 0.4385], ["Ga", 0.5451, 0.537, 0.4338], ["Ga", 0.755, 0.7622, 0.4286], ["P", 0.134, 0.3687, 0.3865], ["As", 0.367, 0.1273, 0.4005], ["P", 0.1173, 0.8758, 0.3939], ["As", 0.384, 0.6343, 0.3949], ["P", 0.6296, 0.3773, 0.3937], ["As", 0.8767, 0.1195, 0.3973], ["P", 0.628, 0.8877, 0.3903], ["As", 0.8782, 0.6244, 0.3898], ["Ga", 0.0032, 0.2452, 0.3489], ["Ga", 0.2457, 0.0041, 0.3513], ["Ga", 0.0051, 0.751, 0.3474], ["Ga", 0.2558, 0.5048, 0.3489], ["Ga", 0.4987, 0.2501, 0.3518], ["Ga", 0.7511, 0.0057, 0.3479], ["Ga", 0.5076, 0.7548, 0.3487], ["Ga", 0.7465, 0.4984, 0.3479], ["P", 0.125, 0.125, 0.305], ["As", 0.375, 0.375, 0.305], ["P", 0.125, 0.625, 0.305], ["As", 0.375, 0.875, 0.305], ["P", 0.625, 0.125, 0.305], ["As", 0.875, 0.375, 0.305], ["P", 0.625, 0.625, 0.305], ["As", 0.875, 0.875, 0.305], ["Ga", 0.0044, 0.0, 0.2614], ["Ga", 0.2456, 0.25, 0.2614], ["Ga", 0.0044, 0.5, 0.2614], ["Ga", 0.2456, 0.75, 0.2614], ["Ga", 0.5044, 0.0, 0.2614], ["Ga", 0.7456, 0.25, 0.2614], ["Ga", 0.5044, 0.5, 0.2614], ["Ga", 0.7456, 0.75, 0.2614], ["P", 0.125, 0.375, 0.2179], ["As", 0.375, 0.125, 0.2179], ["P", 0.125, 0.875, 0.2179], ["As", 0.375, 0.625, 0.2179], ["P", 0.625, 0.375, 0.2179], ["As", 0.875, 0.125, 0.2179], ["P", 0.625, 0.875, 0.2179], ["As", 0.875, 0.625, 0.2179], ["Ga", 0.0044, 0.25, 0.1743], ["Ga", 0.2456, 0.0, 0.1743], ["Ga", 0.0044, 0.75, 0.1743], ["Ga", 0.2456, 0.5, 0.1743], ["Ga", 0.5044, 0.25, 0.1743], ["Ga", 0.7456, 0.0, 0.1743], ["Ga", 0.5044, 0.75, 0.1743], ["Ga", 0.7456, 0.5, 0.1743], ["P", 0.125, 0.125, 0.1307], ["As", 0.375, 0.375, 0.1307], ["P", 0.125, 0.625, 0.1307], ["As", 0.375, 0.875, 0.1307], ["P", 0.625, 0.125, 0.1307], ["As", 0.875, 0.375, 0.1307], ["P", 0.625, 0.625, 0.1307], ["As", 0.875, 0.875, 0.1307], ["Ga", 0.9975, 0.0065, 0.0873], ["Ga", 0.2488, 0.2501, 0.0836], ["Ga", 0.0062, 0.4975, 0.0868], ["Ga", 0.2496, 0.7471, 0.0878], ["Ga", 0.4981, 0.0025, 0.0845], ["Ga", 0.7528, 0.2402, 0.0874], ["Ga", 0.5038, 0.4986, 0.0873], ["Ga", 0.7441, 0.752, 0.0875], ["P", 0.1217, 0.3778, 0.0387], ["As", 0.3767, 0.1295, 0.0357], ["P", 0.1332, 0.887, 0.0499], ["As", 0.3679, 0.6155, 0.0425], ["P", 0.6371, 0.374, 0.0476], ["As", 0.8608, 0.1092, 0.038], ["P", 0.6143, 0.8622, 0.042], ["As", 0.8836, 0.6347, 0.0448], ["Ga", 0.0154, 0.2249, 0.0016], ["Ga", 0.2279, 0.9988, 0.9963], ["Ga", 0.0187, 0.7696, 0.0072], ["Ga", 0.2136, 0.5311, 0.9946], ["Ga", 0.5377, 0.2503, 0.9993], ["Ga", 0.6961, 0.9952, 0.9924], ["Ga", 0.5163, 0.7129, 0.9988], ["Ga", 0.7493, 0.5112, 0.0067], ["O", 0.2836, 0.9666, 0.6194], ["O", 0.1139, 0.9275, 0.8236], ["O", 0.8676, 0.8484, 0.6897], ["Al", 0.4423, 0.5116, 0.6814], ["O", 0.5339, 0.0346, 0.5621], ["Al", 0.3381, 0.91, 0.5067], ["O", 0.0891, 0.3382, 0.7033], ["Mg", 0.2831, 0.726, 0.9399], ["O", 0.4624, 0.7642, 0.9479], ["Al", 0.5209, 0.7165, 0.7412], ["Al", 0.8722, 0.8868, 0.5191], ["O", 0.2942, 0.4818, 0.6658], ["O", 0.4674, 0.0005, 0.9071], ["Al", 0.1317, 0.0206, 0.6212], ["O", 0.0018, 0.9828, 0.5029], ["Al", 0.0197, 0.7969, 0.6794], ["O", 0.1531, 0.5477, 0.739], ["O", 0.7224, 0.4118, 0.5963], ["O", 0.1089, 0.1194, 0.5751], ["O", 0.8038, 0.5472, 0.5202], ["O", 0.5418, 0.4931, 0.4902], ["Mg", 0.2499, 0.3121, 0.6556], ["O", 0.3256, 0.5272, 0.5392], ["O", 0.5077, 0.4164, 0.7213], ["O", 0.9748, 0.3097, 0.543], ["O", 0.6448, 0.6174, 0.7412], ["O", 0.9869, 0.1624, 0.8569], ["O", 0.467, 0.2395, 0.8584], ["O", 0.1026, 0.7875, 0.7266], ["Al", 0.5485, 0.8618, 0.9157], ["Mg", 0.3096, 0.3009, 0.839], ["O", 0.6349, 0.2555, 0.6611], ["Mg", 0.0152, 0.6901, 0.9243], ["Mg", 0.2488, 0.6932, 0.5403], ["O", 0.0862, 0.6099, 0.5407], ["Al", 0.8387, 0.8714, 0.9212], ["Al", 0.6131, 0.4682, 0.9399], ["O", 0.0211, 0.4271, 0.4732], ["O", 0.4006, 0.6357, 0.7159], ["O", 0.4977, 0.5087, 0.6285], ["Mg", 0.8684, 0.483, 0.7857], ["O", 0.7399, 0.6623, 0.6334], ["O", 0.0142, 0.711, 0.8184], ["Al", 0.6575, 0.6002, 0.5091], ["O", 0.9271, 0.5421, 0.5955], ["O", 0.6907, 0.8911, 0.9422], ["Mg", 0.0943, 0.5781, 0.6059], ["O", 0.1471, 0.1342, 0.6608], ["O", 0.136, 0.6784, 0.9804], ["Mg", 0.3261, 0.5077, 0.6023], ["O", 0.742, 0.3806, 0.7609], ["O", 0.2213, 0.6952, 0.7964], ["O", 0.4827, 0.7892, 0.6295], ["Mg", 0.5483, 0.1741, 0.9126], ["Mg", 0.5905, 0.6258, 0.8355], ["O", 0.6112, 0.1404, 0.4638], ["Mg", 0.1138, 0.9375, 0.7603], ["Al", 0.9206, 0.398, 0.9269], ["O", 0.6532, 0.6581, 0.4561], ["Mg", 0.0314, 0.3357, 0.8439], ["Al", 0.8117, 0.9784, 0.7826], ["Mg", 0.5777, 0.1215, 0.8246], ["O", 0.7243, 0.0259, 0.7386], ["O", 0.4108, 0.2284, 0.6195], ["O", 0.4855, 0.0413, 0.6812], ["Al", 0.0632, 0.2816, 0.586], ["O", 0.4705, 0.7148, 0.7947], ["O", 0.58, 0.8415, 0.7191], ["O", 0.1094, 0.1024, 0.9798], ["O", 0.8774, 0.1575, 0.6901], ["Al", 0.4158, 0.4178, 0.5138], ["O", 0.7567, 0.056, 0.8248], ["Al", 0.121, 0.0754, 0.843], ["Al", 0.142, 0.3937, 0.7533], ["O", 0.564, 0.7889, 0.8669], ["Mg", 0.7854, 0.257, 0.6242], ["Mg", 0.5624, 0.8644, 0.5355], ["O", 0.0299, 0.5132, 0.9295], ["O", 0.9668, 0.2626, 0.9475], ["O", 0.4942, 0.312, 0.5432], ["Al", 0.3093, 0.9676, 0.9021], ["Mg", 0.5819, 0.6585, 0.6071], ["Mg", 0.3337, 0.5777, 0.7763], ["Mg", 0.9815, 0.5125, 0.6985], ["O", 0.275, 0.0469, 0.5215], ["O", 0.8146, 0.2815, 0.4846], ["O", 0.1626, 0.6838, 0.889], ["Al", 0.9261, 0.6198, 0.5474], ["O", 0.6956, 0.2151, 0.8772], ["Mg", 0.5564, 0.3464, 0.602], ["Mg", 0.2222, 0.6321, 0.6901], ["Mg", 0.8035, 0.3718, 0.5432], ["O", 0.5329, 0.3356, 0.949], ["O", 0.4867, 0.1818, 0.7693], ["Mg", 0.7931, 0.5506, 0.8817], ["Al", 0.4921, 0.1909, 0.6655], ["O", 0.2966, 0.3795, 0.7726], ["Al", 0.4536, 0.839, 0.8301], ["Al", 0.8264, 0.125, 0.8676], ["Al", 0.8551, 0.0077, 0.7078], ["O", 0.2983, 0.3675, 0.4799], ["O", 0.7821, 0.4567, 0.9505], ["O", 0.0208, 0.3909, 0.7873], ["O", 0.6031, 0.6959, 0.5469], ["Al", 0.8017, 0.5173, 0.628], ["O", 0.2646, 0.9991, 0.7413], ["Mg", 0.5938, 0.362, 0.8528], ["O", 0.774, 0.5991, 0.8242], ["O", 0.2823, 0.533, 0.9419], ["Mg", 0.8265, 0.8119, 0.6188], ["O", 0.8592, 0.7432, 0.8863], ["O", 0.1005, 0.1911, 0.4784], ["Al", 0.0158, 0.2217, 0.6754], ["Mg", 0.7843, 0.7309, 0.7344], ["O", 0.2419, 0.8016, 0.4869], ["O", 0.0541, 0.6463, 0.6627], ["O", 0.925, 0.6152, 0.7464], ["O", 0.5355, 0.4717, 0.8067], ["O", 0.878, 0.0174, 0.9065], ["O", 0.8593, 0.8478, 0.4638], ["O", 0.2546, 0.6827, 0.6069], ["O", 0.4779, 0.9188, 0.482], ["Mg", 0.3756, 0.0939, 0.5795], ["O", 0.3624, 0.2374, 0.6979], ["Al", 0.3452, 0.8177, 0.6071], ["O", 0.2618, 0.9036, 0.9506], ["Al", 0.6162, 0.4716, 0.7594], ["O", 0.1508, 0.6013, 0.4495], ["Al", 0.0756, 0.6695, 0.7668], ["O", 0.3721, 0.8297, 0.5526], ["O", 0.1874, 0.0642, 0.8931], ["Al", 0.1723, 0.5188, 0.9017], ["O", 0.7972, 0.8239, 0.7904], ["Mg", 0.3027, 0.0579, 0.6882], ["Mg", 0.0344, 0.1078, 0.9229], ["O", 0.7167, 0.951, 0.6246], ["O", 0.6201, 0.5109, 0.8878], ["O", 0.0412, 0.9022, 0.6378], ["O", 0.942, 0.8187, 0.9589], ["O", 0.1872, 0.4045, 0.8656], ["O", 0.8383, 0.4337, 0.6738], ["O", 0.3162, 0.8522, 0.8612], ["Mg", 0.1673, 0.4931, 0.5016], ["Mg", 0.5489, 0.0057, 0.7411], ["O", 0.6126, 0.1223, 0.9724], ["O", 0.4849, 0.9738, 0.8041], ["O", 0.1739, 0.3865, 0.6015], ["O", 0.7365, 0.948, 0.535], ["Al", 0.4141, 0.3021, 0.7448], ["Al", 0.6881, 0.0323, 0.5792], ["Mg", 0.5783, 0.9004, 0.6612], ["Al", 0.8618, 0.7317, 0.8281], ["Mg", 0.3423, 0.0737, 0.787], ["Al", 0.1217, 0.0815, 0.52], ["O", 0.7228, 0.1845, 0.5713], ["O", 0.2182, 0.167, 0.8151], ["O", 0.9623, 0.2611, 0.6259], ["O", 0.9486, 0.9999, 0.7537], ["Al", 0.9729, 0.2899, 0.4894], ["O", 0.8976, 0.7757, 0.5567], ["Mg", 0.7574, 0.3005, 0.7072], ["O", 0.8913, 0.4075, 0.8733], ["Al", 0.1661, 0.776, 0.8396], ["Mg", 0.5923, 0.1763, 0.525], ["O", 0.6121, 0.5817, 0.9804]]}, "definitions": "The barrier for holes is the channel's valence edge less the insulator's, and that for electrons is the insulator's conduction edge less the channel's. By our own rule, the glass's valence edge passes over one filled level for every 20 anions, which in oxides usually puts it 0.2 to 0.7 eV under the highest, and with nitrogen can put it further. Its conduction edge passes over up to as many empty levels that are spread over fewer than ten atoms.", "run_times": ["r²SCAN and HSE06 on the channel's crystal in our DFT code (8 atoms): 49 s on 16 vCPUs (AMD EPYC).", "melt, quench and vibrations of the glass with PET-MAD, 6 runs (126 atoms): 1,269 to 2,663 s each on 4 vCPUs (AMD EPYC, Intel Xeon).", "r²SCAN relaxation of the glass in our DFT code, 6 runs (126 atoms): 90 to 244 s each on 16 vCPUs (AMD EPYC, Intel Xeon).", "levels of the glass in our DFT code, once with HSE06 and twice with dielectric-dependent PBE0, 6 runs (126 atoms): 185 to 324 s each on 16 vCPUs (AMD EPYC).", "melt and quench of the insulator on the channel with PET-MAD, 10 runs (253 atoms): 634 to 1,503 s each on 16 vCPUs (AMD EPYC, Intel Xeon).", "r²SCAN relaxation of the stack in our DFT code, 10 runs (253 atoms): 143 to 436 s each on 16 vCPUs (AMD EPYC, Intel Xeon)."]}